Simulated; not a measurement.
{"formula": "Ru2AlGe", "space_group": "Pmma", "property": "plasma frequency and Fermi velocity", "method": {"name": "r²SCAN", "program": "The DFT code and BoltzTraP2 26.3.1", "known_error": "In our tests on 28 metals, its plasma frequencies missed the measured ones by 13% in the median and were mostly too high, most of all in the magnets Fe and FeSn, at 1.7 and 2.6 times the measured."}, "notes": ["BoltzTraP2 interpolated the bands from 2112 irreducible k-points. The sums over the Fermi surface are at 300 K, without spin–orbit coupling. The plasma frequency is Drude's, unscreened. All electrons are taken to have one mean free path λ, which isn't calculated. Correlations that make electrons heavier are left out."], "values": {"plasma_frequency_eV": 5.88, "rms_fermi_velocity_1e5_m_per_s": 5.93, "resistivity_times_mean_free_path_1e-16_ohm_m2": 10.3, "lowest_plasma_frequency_eV": 5.17, "highest_plasma_frequency_eV": 6.28, "resistivity_times_mean_free_path_along_best_axis_1e-16_ohm_m2": 9.36, "resistivity_times_mean_free_path_along_worst_axis_1e-16_ohm_m2": 12.9}, "structure": {"cell": {"a": 4.217, "b": 2.995, "c": 8.469}, "sites": [["Ru", "2e", 0.25, 0, 0.1182], ["Ru", "2e", 0.25, 0, 0.629], ["Al", "2f", 0.25, 0.5, 0.3798], ["Ge", "2f", 0.25, 0.5, 0.8669]], "relaxed_in": "r²SCAN", "starting_structure": "a calculated one from the Alexandria database"}, "ground_state": {"method": "r²SCAN", "program": "dft", "energy_above_hull_meV_per_atom": 6, "magnetic_order": "none"}, "notes_on_the_results": {"notes": ["The plasma frequency is 6.28 eV along a, 6.12 along b and 5.17 along c, with a root mean square of 5.88. On their own k-mesh, these sums have 0.50 states per eV and atom at the Fermi level.", "The resistivity times λ is 9.36 × 10⁻¹⁶ Ω m² along b, 9.45 along a and 12.9 along c, with a harmonic mean of 10.3."]}, "run_times": {"this_property": ["r²SCAN single point with band energies (8 atoms, 420 k-points, bands at 130 k-points): 20 s on 4 vCPUs (Intel Xeon).", "r²SCAN single point with band energies, 7 runs (8 atoms, 420 k-points): from 4 s (bands at 336 k-points) to 24 s (bands at 1,056 k-points) on 16 vCPUs, summing to 80 s.", "BoltzTraP2, band interpolation and Boltzmann transport, 4 runs (8 atoms, 7 bands): from 9 s (130 irreducible k-points) to 33 s (2,112 irreducible k-points) on 4 vCPUs (AMD EPYC), summing to 68 s.", "Together these used 27 vCPU-minutes."]}}